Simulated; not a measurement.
{"formula": "YZn5", "space_group": "P6/mmm", "property": "electron–phonon coupling and superconductivity", "method": {"name": "Harmonic phonons and their coupling to the electrons by linear response in r²SCAN, without spin–orbit coupling, and then the isotropic Eliashberg equations, with an assumed μ* of 0.13, the conventional value (arXiv:cond-mat/9604124), which we take at the phonons' root mean square energy", "program": "our DFT code", "known_error": "In our tests on 39 superconductors it gave 0.3 to 5.5 times the measured transition temperature, and typically 1.3 times, on 20 its λ was typically 1.5 times the value inferred from experiment, and a few metals that hardly superconduct, or don't, got transitions of up to 12 K."}, "notes": ["The mesh of phonons stands for a supercell 12 Å wide. The electrons' smearing of 0.4 eV, with which the phonons were calculated, can hide a weak charge-density wave. For the sums over the Fermi surface, the phonons and their coupling were interpolated onto a much denser mesh.", "A transition temperature of zero means that none was found down to 0.1 K.", "Our own script gets the gap at 0 K, which is Δ and not 2Δ, from the isotropic transition by Mitrović's fit, the coherence length from that gap, and the penetration depth from λ and the plasma energy, as means over directions for a crystal without defects."], "caution": "Some of these results are doubtful; see the notes after them.", "structure": {"cell": {"a": 5.274, "c": 4.122}, "sites": [["Y", "1a", 0, 0, 0], ["Zn", "2c", "1/3", "2/3", 0], ["Zn", "3g", 0.5, 0, 0.5]], "relaxed_in": "r²SCAN", "starting_structure": "a calculated one from the Materials Project"}, "values": {"electron_phonon_coupling_lambda": 0.4, "lambda_by_the_element_that_moves": {"Y": 0.08, "Zn": 0.32}, "three_lowest_branches_share_of_lambda_percent": 35, "most_strongly_coupled_share_of_the_zone_that_gives_half_of_lambda_percent": 39, "superconducting_temperature_K": 0.22, "superconducting_temperature_at_other_mu_star_K": {"0.10": 0.52, "0.16": 0}, "superconducting_temperature_anisotropic_K": 0.25, "superconducting_temperature_by_mcmillans_formula_K": 0.25, "superconducting_temperature_by_allen_and_dynes_formula_K": 0.25, "superconducting_gap_meV": 0.033, "london_penetration_depth_nm": 43, "coherence_length_nm": 3600, "sommerfeld_coefficient_with_phonon_enhancement_mJ_per_K2_per_mol_of_formula_units": 5.7, "states_of_both_spins_at_fermi_level_per_eV_per_atom": 0.29, "plasma_energy_eV": 5.4, "root_mean_square_fermi_speed_1e6_m_per_s": 0.8, "coupling_weighted_logarithmic_mean_phonon_energy_meV": 12, "coupling_weighted_root_mean_square_phonon_energy_meV": 15, "lambda_times_mean_square_phonon_energy_meV2": 85, "phonon_energy_below_which_half_of_lambda_lies_meV": 12, "highest_phonon_energy_meV": 34}, "ground_state": {"method": "r²SCAN", "program": "our DFT code", "energy_above_hull_meV_per_atom": 0, "magnetic_order": "none"}, "repeats": [{"of": "Eliashberg theory", "report": ["Superconductivity: VASP repeated it on the same r²SCAN crystal, by moving atoms in a supercell of 162 atoms, 12.3 Å wide, and worked out the matrix elements between 600 points of the Fermi surface. Our own sum over them gives λ = 0.39, with 0.29 states per eV per atom at VASP's Fermi level. The phonons that couple have a logarithmic mean of 12.5 meV and a root mean square of 14.8 meV, so λ⟨ω²⟩ = 85 meV². From that spectrum, EPW's isotropic Eliashberg equations with μ* = 0.13, which its input has rescaled to its cutoff, give no transition down to about 0.3 K. On VASP's own bands, γ is then 5.61 mJ/(mol K²). The anisotropic equations weren't repeated. A soft phonon that lies between the supercell's own wavevectors can be missed, which puts λ too low.", "VASP took the crystal as our DFT code had relaxed it, so that structure is unchecked. VASP's values come from a supercell of 162 atoms, 12.3 Å wide, with phonons that are interpolated plainly. The repeat's λ is our own sum over VASP's matrix elements."], "run_times": {"this_calculation": ["EPW, isotropic Eliashberg transition temperature from a given α²F: 10 s on 4 vCPUs (AMD EPYC)."]}}], "notes_on_the_results": {"notes": ["The anisotropic transition temperature is from equations that let the gap vary over the Fermi surface, and follow the density of states away from the Fermi level. At a quarter of that temperature, the middle 90% of the states at the Fermi level have gaps of 0.026 to 0.048 meV, a spread of 60% of their mean. With a transition under 1 K, that spread is unsure, and isn't among the values.", "With an eighth of the points on the mesh for the Fermi surface, λ comes out within 1%, and the transition within 0.1 K. The full mesh's density of states is within 3% of the converged one. The phonons' own mesh wasn't refined. The phonons were calculated directly at none of the wavevectors that would double the primitive cell, so an instability there could be missed."]}, "run_times": {"this_property": ["Our DFT code, r²SCAN single point, 2 runs (6 atoms): 5 s (150 k-points) and 10 s (1,200 k-points) on 4 vCPUs (Intel Xeon).", "Our DFT code, r²SCAN relaxation (6 atoms, 441 k-points, 4 steps): 7 s on 4 vCPUs (AMD EPYC).", "Our DFT code, r²SCAN DFPT electron–phonon coupling with its ground state, Boltzmann resistivity and Eliashberg equations (6 atoms, 9×9×9 k-mesh, 3×3×3 q-mesh, 20×20×20 fine k- and q-mesh): 4.2 min on 60 vCPUs (AMD EPYC).", "Together these used 4.2 vCPU-hours."]}}